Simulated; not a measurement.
{"formula": "Rh2S3", "space_group": "Pbcn", "property": "Raman spectrum", "method": {"name": "harmonic modes at Γ, from force constants, Born charges and Raman tensors by perturbation theory in r²SCAN, with Placzek's formula for a powder's areas at 532 nm and 300 K, off resonance", "program": "The DFT code, with our own scripts for the modes, their symmetries and their areas", "known_error": "In our tests on 40 insulators, half of 110 measured Raman lines were met within 1.4%, and nine in ten within 7%."}, "notes": ["Strongest means of largest area. Widths aren't calculated, and a narrow line may stand taller.", "Only a few kinds of bond are examined in naming a mode's motion, so it may also stretch others."], "caution": "Some of these results are doubtful; see the notes after them.", "values": {"lines_allowed_by_symmetry": 30, "strongest_line_cm-1": null, "strongest_line_percent_of_area": null, "strongest_line_efficiency_1e-9_per_cm_per_sr": null, "total_efficiency_1e-9_per_cm_per_sr": null, "lines": [{"frequency_cm-1": 147, "symmetry": "B3g", "area_percent_of_strongest": null, "kinetic_energy_and_motion": "Rh 87%"}, {"frequency_cm-1": 152, "symmetry": "B1g", "area_percent_of_strongest": null, "kinetic_energy_and_motion": "Rh 86%"}, {"frequency_cm-1": 159, "symmetry": "Ag", "area_percent_of_strongest": null, "kinetic_energy_and_motion": "Rh 73%, S 27%"}, {"frequency_cm-1": 166, "symmetry": "B3g", "area_percent_of_strongest": null, "kinetic_energy_and_motion": "Rh 79%, S 21%"}, {"frequency_cm-1": 181, "symmetry": "B3g", "area_percent_of_strongest": null, "kinetic_energy_and_motion": "Rh 92%"}, {"frequency_cm-1": 182, "symmetry": "B1g", "area_percent_of_strongest": null, "kinetic_energy_and_motion": "Rh 99%"}, {"frequency_cm-1": 193, "symmetry": "Ag", "area_percent_of_strongest": null, "kinetic_energy_and_motion": "Rh 91%"}, {"frequency_cm-1": 202, "symmetry": "B2g", "area_percent_of_strongest": null, "kinetic_energy_and_motion": "Rh 93%"}, {"frequency_cm-1": 209, "symmetry": "B2g", "area_percent_of_strongest": null, "kinetic_energy_and_motion": "Rh 93%"}, {"frequency_cm-1": 209, "symmetry": "Ag", "area_percent_of_strongest": null, "kinetic_energy_and_motion": "Rh 95%"}, {"frequency_cm-1": 217, "symmetry": "B1g", "area_percent_of_strongest": null, "kinetic_energy_and_motion": "Rh 90%"}, {"frequency_cm-1": 219, "symmetry": "B2g", "area_percent_of_strongest": null, "kinetic_energy_and_motion": "Rh 98%"}, {"frequency_cm-1": 275, "symmetry": "B3g", "area_percent_of_strongest": null, "kinetic_energy_and_motion": "S 99%"}, {"frequency_cm-1": 282, "symmetry": "B1g", "area_percent_of_strongest": null, "kinetic_energy_and_motion": "S 97%"}, {"frequency_cm-1": 298, "symmetry": "Ag", "area_percent_of_strongest": null, "kinetic_energy_and_motion": "S 80%, Rh 20%"}, {"frequency_cm-1": 306, "symmetry": "B2g", "area_percent_of_strongest": null, "kinetic_energy_and_motion": "S 94%"}, {"frequency_cm-1": 322, "symmetry": "B3g", "area_percent_of_strongest": null, "kinetic_energy_and_motion": "S 90%"}, {"frequency_cm-1": 330, "symmetry": "B3g", "area_percent_of_strongest": null, "kinetic_energy_and_motion": "S 83%, Rh 17%; stretches Rh–S"}, {"frequency_cm-1": 337, "symmetry": "Ag", "area_percent_of_strongest": null, "kinetic_energy_and_motion": "S 97%; stretches Rh–S"}, {"frequency_cm-1": 340, "symmetry": "B2g", "area_percent_of_strongest": null, "kinetic_energy_and_motion": "S 98%; stretches Rh–S"}, {"frequency_cm-1": 341, "symmetry": "B1g", "area_percent_of_strongest": null, "kinetic_energy_and_motion": "S 90%; stretches Rh–S"}, {"frequency_cm-1": 346, "symmetry": "B1g", "area_percent_of_strongest": null, "kinetic_energy_and_motion": "S 98%"}, {"frequency_cm-1": 348, "symmetry": "Ag", "area_percent_of_strongest": null, "kinetic_energy_and_motion": "S 95%; stretches Rh–S"}, {"frequency_cm-1": 364, "symmetry": "Ag", "area_percent_of_strongest": null, "kinetic_energy_and_motion": "S 87%; stretches Rh–S"}, {"frequency_cm-1": 370, "symmetry": "B1g", "area_percent_of_strongest": null, "kinetic_energy_and_motion": "S 93%; stretches Rh–S"}, {"frequency_cm-1": 373, "symmetry": "B3g", "area_percent_of_strongest": null, "kinetic_energy_and_motion": "S 89%; stretches Rh–S"}, {"frequency_cm-1": 376, "symmetry": "B2g", "area_percent_of_strongest": null, "kinetic_energy_and_motion": "S 94%; stretches Rh–S"}, {"frequency_cm-1": 392, "symmetry": "B2g", "area_percent_of_strongest": null, "kinetic_energy_and_motion": "S 97%; stretches Rh–S"}, {"frequency_cm-1": 426, "symmetry": "B3g", "area_percent_of_strongest": null, "kinetic_energy_and_motion": "S 97%; stretches Rh–S"}, {"frequency_cm-1": 434, "symmetry": "B1g", "area_percent_of_strongest": null, "kinetic_energy_and_motion": "S 98%; stretches Rh–S"}], "optical_modes_by_where_symmetry_allows_them": {"Raman": "7Ag + 8B1g + 7B2g + 8B3g", "infrared": "7B1u + 6B2u + 7B3u", "neither Raman nor infrared": "7Au"}, "mean_electronic_permittivity": 20.53}, "structure": {"cell": {"a": 8.514, "b": 6.005, "c": 6.163}, "sites": [["Rh", "8d", 0.1064, 0.2487, 0.0327], ["S", "4c", 0, 0.548, 0.25], ["S", "8d", 0.1515, 0.1092, 0.3935]], "relaxed_in": "r²SCAN", "starting_structure": "a measured one from the Crystallography Open Database"}, "ground_state": {"method": "r²SCAN", "program": "dft", "energy_above_hull_meV_per_atom": 0, "magnetic_order": "none"}, "notes_on_the_results": {"notes": ["In r²SCAN the least direct gap is only 0.46 eV, under our limit of 0.7 eV, below which a response of third order depends strongly on the gap, and may not be converged. So the lines' areas are unsettled, and nothing that rests on them counts as a value.", "By the unsettled areas, the line of largest area, at 348 cm⁻¹ and of symmetry Ag, has an efficiency of 11399 × 10⁻⁹ per cm and steradian, and 24% of the area of all the lines. Together, they have 48140 × 10⁻⁹ per cm and steradian.", "The line at 298 cm⁻¹ is 94% as strong as the strongest, so a small error could make them change places.", "In the vibration at 348 cm⁻¹, with the largest move of an atom taken as 0.1 Å, the first-order changes of length include −0.09 to +0.11 Å for Rh–S (2.31 to 2.42 Å long, and changing most at 2.39).", "For the three strongest lines by the unsettled areas, the sites with at least 15% of the kinetic energy are: S2 (84%) in the Ag line at 348 cm⁻¹; S2 (79%) and Rh (20%) in the Ag line at 298 cm⁻¹; Rh (73%) and S2 (23%) in the Ag line at 159 cm⁻¹. An element's sites are numbered in the structure's order.", "With a least direct gap of only 0.46 eV in r²SCAN, the Raman strengths are rough, and in our test a gap of 1.2 eV gave ZnO the wrong strongest line. They grow fast as a gap narrows, so any error in the gap shows in them, and a laser of 2.33 eV that is near the real gap, or above it, gives other strengths, by resonance.", "A separate calculation of its harmonic spectrum, by frozen waves, found no imaginary mode at its own wavevectors.", "The remaining notes are on the crystal's structure and ground state.", "In r²SCAN, a gap as narrow as this crystal's is often half the real one, or less."]}, "run_times": {"this_property": ["r²SCAN DFPT Γ-point phonons, permittivity and Born charges with their ground state (20 atoms, 108 k-points, further k-points of its own for the field's response): 5.4 min on 16 vCPUs (Intel Xeon).", "r²SCAN DFPT Raman tensors and χ⁽²⁾ with their ground state (20 atoms, 48 k-points, 567-point k-mesh for the density and further k-points of its own for the field's response): 10 min on 16 vCPUs (AMD EPYC).", "Together these used 4.1 vCPU-hours."]}}